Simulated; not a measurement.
{"formula": "K4BeP2", "space_group": "R-3m", "property": "point defect", "of": {"defect": "interstitial K"}, "method": {"name": "HSE06 supercell at one k-point, with the atoms held where r²SCAN+rVV10 left them after a search in PBEsol, and corrected for its size", "program": "VASP 6.6.1, with our DFT code for the band gap and the permittivities, and pydefect 0.10.1 for the correction"}, "notes": ["Charges from +1 to −1 were calculated, in a supercell of 56 atoms whose images lie 11.1 Å apart. There, at one mean-value k-point, away from Γ, VASP relaxed six defect structures with PBEsol, and then, with r²SCAN+rVV10, the best at each charge that the defect held. A relaxation stops, often at its first step in the second functional, once it is predicted to gain under 4 meV more in the first or 8 meV in the second, and that gain is counted. One that runs out of steps may have up to 50 meV left. The size correction (after Kumagai and Oba) uses a static permittivity of 6.4 to 10.0 by axis.", "Only its likeliest places were calculated, so a lower one may have been missed. Only the nearest neighbours are listed, so longer bonds may be left out.", "A shallow level's depth isn't the hybrid's own, since the model takes its mass and permittivity from the study in r²SCAN.", "The remaining notes are on the crystal's structure and ground state.", "The gap in r²SCAN+rVV10 is typically 20 to 30% too narrow, by our tests."], "caution": "Some of these results are doubtful; see the notes after them.", "structure": {"cell": {"a": 5.529, "c": 25.056}, "sites": [["K", "6c", 0, 0, 0.2085], ["K", "6c", 0, 0, 0.3761], ["Be", "3a", 0, 0, 0], ["P", "6c", 0, 0, 0.0791]], "relaxed_in": "r²SCAN+rVV10", "starting_structure": "a measured one from the Crystallography Open Database"}, "values": {"host_band_gap_eV": 1.89, "stable_charges": [1, 0], "transition_levels": [{"charges": "+1/0", "above_valence_band_eV": 1.81, "below_conduction_band_eV": 0.08, "kind": "shallow donor"}]}, "ground_state": {"method": "r²SCAN+rVV10", "program": "our DFT code", "energy_above_hull_meV_per_atom": 0, "magnetic_order": "none"}, "notes_on_the_results": {"notes": ["VASP then ran HSE06 on two of the defect's structures and on the perfect cell, with the atoms held. Those are the states that were stable in r²SCAN or might become so, and the hybrid hasn't tested any other charge. The valence-band top is the perfect cell's highest level, moved by r²SCAN's step from its k-point to the true top, and the gap of 1.9 eV is HSE06's by our DFT code.", "As the Fermi level rises through the gap, the defect's charge goes from +1 to 0. (+1/0) is shallow: no deeper state of its electron was found, and a hydrogen-like model with a calculated band mass of 0.33 free-electron masses binds it by roughly 0.081 eV. No negative state was found to be stable in the gap.", "Counting from the valence-band top, the study from r²SCAN+rVV10's energies, in the same gap, has (+1/0) shallow, about 0.081 eV from the conduction-band bottom by a hydrogen-like model.", "At a charge of +1, it has 8 K at 3.51 to 3.57 Å and 6 P at 3.68 to 3.77 Å.", "In HSE06 some of the charge is in a band at a charge of 0, so that state is left out.", "These further numbers aren't settled. A state at a charge of 0 isn't counted, since some of the charge is in a band. If it is counted, then by HSE06's own states, at +1 and 0, (+1/0) lies 0.31 eV inside the conduction band. The energy of so spread an electron depends on the cell. At its one k-point, the perfect crystal's lowest empty level lies 0.74 eV above the conduction-band bottom, and the electron gains up to 0.07 eV by exchange with itself."], "on_the_method": {"known_error": "This sort of defect wasn't checked systematically, but donors' levels deeper than 0.1 eV were 0.3 eV from measured ones on average, and anion vacancies' 0.5 eV."}}, "run_times": {"this_property": ["Our DFT code, r²SCAN single point, 2 runs (7 atoms): 3 s (49 k-points) and 6 s (196 k-points) on 4 vCPUs (AMD EPYC).", "Our DFT code, r²SCAN single point with band energies, 2 runs (7 atoms, 49 k-points): 3 s (bands at 9 k-points) and 7 s (bands at 36 k-points) on 4 vCPUs (AMD EPYC).", "Our DFT code, HSE06 single point with band energies (7 atoms, 49 k-points, bands at 1 k-point): 20 s on 16 vCPUs (Intel Xeon).", "Our DFT code, r²SCAN single point with band energies (7 atoms, 108 k-points, bands at 4 k-points): 5 s on 4 vCPUs (Intel Xeon).", "Our DFT code, r²SCAN DFPT Γ-point phonons, permittivity and Born charges with their ground state (7 atoms, 108 k-points, further k-points of its own for the field's response): 24 s on 16 vCPUs (Intel Xeon).", "pydefect, finite-size charge corrections, 7 runs: 2 to 4 s each on 4 vCPUs, summing to 19 s.", "Its runs, timed or not, include those on the perfect crystal, and the semilocal search for the defect's structures."]}}